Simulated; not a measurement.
{"formula": "Co5Ni6Pt", "space_group": "Cmmm", "property": "orbital make-up of the electronic states", "method": {"name": "r²SCAN, with Löwdin's projections of the states", "program": "our DFT code", "known_error": "In our tests on 61 crystals, our DFT code and VASP agreed within 0.05 eV on a centre and 1 point on a share nine times in ten, but another choice of orbitals often changes a share by 10 to 60% of itself, and typically moves a centre by 0.1 eV, or by 0.3 for an early metal's d and 0.7 for a metal's p."}, "notes": ["Our DFT code projects the states on free atoms' orbitals, made orthogonal by Löwdin's method, and our own script averages over energy, so counts and shares are approximate.", "A shell's centre is the mean energy of the middle 80% of its filled states, over all its element's atoms, and its marks are the means around their 10% and 90% points. Its count includes its share of the bonds, so a formally empty shell has one too.", "Energies are from the Fermi level, and states are counted down to −12 eV. A shell may have gaps between its marks, so its centre is a mean and needn't be a level. Weight in a distant band can pull a mark far out, and the centre too.", "Densities of states are of both spins, and are converged to about 5%, except beside narrow peaks and in dips. Those at the Fermi level are averaged over about 0.1 eV, so beside a steep edge they take in its tail.", "The rest of the states lies in shells that aren't named, such as most elements' outer s, or in no orbital, as between the atoms. Most metals' empty p shells aren't projected on, so their neighbours' counts and shares take in part of that weight.", "These states are calculated without spin–orbit coupling, which would split Pt 5d.", "The remaining notes are on the crystal's structure and ground state.", "r²SCAN puts the magnetic metals Cr, Fe and Co too low in energy beside many of their compounds, so one that has been made can seem unstable, most of all where that element is among its competing phases.", "r²SCAN can give a metal moments that are too large, or that the real one lacks, and can choose the wrong order."], "structure": {"cell": {"a": 3.5, "b": 10.478, "c": 7.254}, "sites": [["Co", "2a", 0, 0, 0], ["Co", "4i", 0, 0.334, 0], ["Co", "4j", 0, 0.3243, 0.5], ["Ni", "4l", 0, 0.5, 0.2418], ["Ni", "8n", 0, 0.1686, 0.2442], ["Pt", "2d", 0, 0, 0.5]], "relaxed_in": "r²SCAN", "starting_structure": "a calculated one from the Alexandria database"}, "values": {"filled_shells": {"Co 3d": {"electrons_per_atom": 7.7, "centre_eV": -2.98, "lower_mark_eV": -5.1, "upper_mark_eV": -0.9}, "Ni 3d": {"electrons_per_atom": 8.8, "centre_eV": -2.38, "lower_mark_eV": -4.5, "upper_mark_eV": -0.9}, "Pt 5d": {"electrons_per_atom": 9.1, "centre_eV": -4.23, "lower_mark_eV": -6.1, "upper_mark_eV": -1.2}}, "states_at_the_fermi_level_per_eV_per_atom": 0.71, "mean_states_per_eV_per_atom_in_ranges_from_the_fermi_level": {"−1.5 to 0 eV": 1.34, "−0.3 to 0 eV": 0.77, "0 to 0.3 eV": 0.83, "0 to 1.5 eV": 0.93}, "shares_at_the_fermi_level_percent": {"Co 3d": 44, "Ni 3d": 38, "Pt 5d": 5, "the rest": 13}, "states_at_the_fermi_level_per_eV_per_atom_of_its_element": {"Co 3d": 0.75, "Ni 3d": 0.53, "Pt 5d": 0.43}}, "ground_state": {"method": "r²SCAN", "program": "our DFT code", "energy_above_hull_meV_per_atom": 22, "magnetic_order": "ferromagnetic"}, "notes_on_the_results": {"notes": ["Within 1.5 eV of the Fermi level the density of states, per eV and atom and averaged over about 0.1 eV, is highest (2.85) at the lower end of that range. Within 1.5 eV of the Fermi level it is lowest (0.34) at the upper end of that range."]}, "run_times": {"this_property": ["Our DFT code, r²SCAN single point with density of states (12 atoms, 605 k-points, 3,600-point k-mesh for the density of states, spin-polarised): 2.4 min on 16 vCPUs (AMD EPYC)."]}}